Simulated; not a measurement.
{"formula": "Nb2V2GeSi", "space_group": "P4mm", "property": "optical response and colour of a metal", "method": {"name": "r²SCAN", "program": "dft", "known_error": "In our tests on 21 metals, its reflectance near 633 nm missed the measured one by 4 percentage points in the median, but by 19 to 28 in copper, TiN and AuAl₂, and in an earlier test by 38 in VN."}, "notes": ["The spectrum is that of independent particles, without local fields or spin–orbit coupling. The free electrons' damping isn't calculated, but taken as 0.1 eV. The transitions between bands are smeared by 0.1 eV, and their lifetimes, which would smooth peaks and dips, are left out.", "A reflectance is a flat surface's at normal incidence, and the colour is that of its mirror reflection in daylight. They and ε are means over polarisations. The film is free-standing and has that mean ε, and the sunlight is AM1.5G. The sphere is far smaller than the wavelength, and a value for a range is a mean over photon energy.", "These are the figures of the magnetic order that is given, and can change much with that order. The plasma energy and colour can be far off if the moments are false.", "The lowest plasmon is taken as the first energy at which ε₁ rises through zero with an ε₂ under 2, or under 5 if that zero is sharp. The strongest peak of energy loss can lie far higher. Over 8 eV ε₁ often grazes zero, so the plasmon can be many eV wide, and another zero could have counted. Its energy hasn't been tested against measurement."], "caution": "The crystal's structure or ground state is in some doubt; see the notes after the results.", "structure": {"cell": {"a": 3.566, "c": 7.074}, "sites": [["Nb", "1a", 0, 0, 0], ["Nb", "1b", 0.5, 0.5, 0.2766], ["V", "2c", 0.5, 0, 0.6476], ["Ge", "1a", 0, 0, 0.385], ["Si", "1b", 0.5, 0.5, 0.8996]], "relaxed_in": "r²SCAN", "starting_structure": "a calculated one from the Open Quantum Materials Database"}, "values": {"unscreened_plasma_energy_of_free_electrons_eV": 3.34, "least_unscreened_plasma_energy_over_polarisations_eV": 3.17, "polarisation_of_plasmon_and_onset": "along c", "lowest_plasmon_eV": 20.13, "interband_onset_eV": null, "reflectance_percent": {"450 nm": 53, "550 nm": 55, "633 nm": 54, "650 nm": 54}, "permittivity_at_633_nm": {"ε1": 5.4, "ε2": 26}, "interband_ε2": {"0.5 eV": 114, "0.75 eV": 54, "1 eV": 32, "1.25 eV": 27, "1.5 eV": 24, "2 eV": 25, "3 eV": 20, "5 eV": 8.2}, "colour_CIELAB": {"L*": 79, "a*": -2, "b*": 2, "C*": 2}, "sunlight_absorbed_by_an_opaque_piece_percent": 42, "daylight_through_a_10_nm_film_percent": 18, "width_of_hyperbolic_range_eV": 0.0, "absorption_of_a_small_sphere_in_water_um2_per_um3": {"400 to 700 nm": 11, "700 to 1350 nm": 5.0}, "mean_interband_ε2_from_800_to_2500_nm": 43}, "ground_state": {"method": "r²SCAN", "program": "dft", "energy_above_hull_meV_per_atom": 26, "magnetic_order": "antiferromagnetic", "kind_of_order_is_decided_in_this_method": false}, "notes_on_the_results": {"notes": ["The free electrons' plasma energy is 3.34 eV (3.2 across c and 3.7 along c). The plasmon is given for light polarised along c, where the crystal conducts best. That polarisation's ε₁ first rises through zero at 0.98 eV, but with an ε₂ of 31 that is too damped to count as a plasmon. The lowest zero that is sharp, or has little loss, is the plasmon at 20.13 eV. By axis, the lowest plasmons are: 7.22 eV (a zero at 0.22 eV is too damped) across c and none under 8 eV (a zero at 0.98 eV is too damped) along c.", "Up to 8 eV, the mean ε₂ of the transitions between bands has local peaks of 133 at 0.4 eV and 11 at 6.2 eV. For light polarised along c, the ε₂ of the transitions between bands is already over 1 at 0.3 eV, the lowest energy that is looked at, so no onset is given. A clear window, in which it stays under 1 just above the plasmon, is looked for only where the plasmon lies under 5 eV.", "At 633 nm, depending on the polarisation, it reflects 52% across c and 59% along c, a contrast of 7 points.", "Between 0.5 and 5 eV, a small sphere of it in water absorbs with its most prominent peak at 4.24 eV, where its cross-section for each volume is 54 μm² per μm³ and ε is −2.0 + 5.5i. The sphere's plasmon needs ε₁ near −3.5 and a small ε₂.", "From 4.42 eV to 6.75 eV, ε₁ is negative for one polarisation and positive for another, and that is the widest of several such stretches. But to count as hyperbolic it has to be larger in size than ε₂ in both, and no such range is 0.05 eV wide. Within that stretch it comes nearest at 6.25 eV, where ε is −3.0 + 11i across c and 2.5 + 9.5i along c.", "The remaining notes are on the crystal's structure and ground state.", "The magnetic order is undecided, since the lowest states are too close to rank with confidence. Only some starts reach its moments, and DFT often gives such a metal moments that the real one lacks, so this one's may not be real."]}, "run_times": {"this_property": ["r²SCAN single point with independent-particle optics (6 atoms, 968 k-points, 484-point k-mesh for the optics, 84 bands, k·p interpolation between the k-points, spin-polarised): 2.0 min on 4 vCPUs (AMD EPYC)."]}}